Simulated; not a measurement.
{"formula": "Na3Si17", "space_group": "Fd-3m", "property": "formation and cohesive energy", "units": {"formation energy": "eV per atom", "cohesive energy": "eV per atom"}, "notes": ["The measured volume is a single paper's, mostly at room temperature, and other papers' can differ from it by 1 or 2%.", "These energies are for 0 K, without zero-point motion, and without spin–orbit coupling unless their method names it.", "The starting structure is a measured one from the Crystallography Open Database, with 40 atoms in the primitive cell.", "A method without structure_from relaxed the crystal itself. Its time sums all of its runs on this crystal, with any search of magnetic orders. A method with structure_from starts from that ground state, whose runs its time leaves out, and so does one with relaxed_again_from, which then relaxes the crystal by its own method. Runs on elements and free atoms, which many crystals share, are mostly left out too. Machines differ, so like runs' times can differ severalfold. K-points are counted before symmetry."], "calculated": {"the local density approximation": [{"method": "LDA", "program": "our DFT code", "notes": ["Its PAW files were made for PBE, and in tests two programs' LDA formation energies typically differed by 0.01 eV per atom, and by 0.02 in oxides."], "values": {"formation energy": -0.027}, "volume_above_measured_percent": -2.5, "vCPU_hours": 0.28, "longest_run": "Our DFT code, LDA single point with band energies (40 atoms, 4×4×4 k-mesh, bands at 32 k-points): 21 s on 16 vCPUs (AMD EPYC)"}], "GGAs": [{"method": "AM05", "program": "VASP 6.6.1", "values": {"formation energy": -0.024}, "volume_above_measured_percent": -0.5}, {"method": "BLYP", "program": "our DFT code", "values": {"formation energy": 0.038}, "volume_above_measured_percent": 5.7, "vCPU_hours": 0.23, "longest_run": "Our DFT code, BLYP single point (40 atoms, 4×4×4 k-mesh, light settings): 19 s on 4 vCPUs (Intel Xeon)"}, {"method": "PBE", "program": "our DFT code", "values": {"formation energy": -0.005}, "volume_above_measured_percent": 1.4, "vCPU_hours": 0.25, "longest_run": "Our DFT code, PBE single point (40 atoms, 16 k-points, spin-polarised): 33 s on 4 vCPUs (Intel Xeon)"}, {"method": "PBEsol", "program": "our DFT code", "values": {"formation energy": -0.027}, "volume_above_measured_percent": -0.6, "vCPU_hours": 0.26, "longest_run": "Our DFT code, PBEsol single point (40 atoms, 16 k-points, spin-polarised): 33 s on 4 vCPUs (Intel Xeon)"}, {"method": "revPBE", "program": "our DFT code", "values": {"formation energy": 0.001}, "volume_above_measured_percent": 2.8, "vCPU_hours": 0.26, "longest_run": "Our DFT code, revPBE single point (40 atoms, 16 k-points, spin-polarised): 19 s on 4 vCPUs (AMD EPYC)"}, {"method": "RPBE", "program": "our DFT code", "values": {"formation energy": 0.005}, "volume_above_measured_percent": 3.3, "vCPU_hours": 0.3, "longest_run": "Our DFT code, RPBE relaxation (40 atoms, 5×5×5 k-mesh, 4 steps): 20 s on 16 vCPUs (AMD EPYC)"}], "GGAs with dispersion forces": [{"method": "BEEF-vdW", "program": "VASP 6.6.1", "values": {"formation energy": 0.032}, "volume_above_measured_percent": 1.0}, {"method": "optB86b-vdW", "program": "VASP 6.6.1", "values": {"formation energy": 0.001}, "volume_above_measured_percent": 0.8}, {"method": "optB88-vdW", "program": "VASP 6.6.1", "values": {"formation energy": 0.014}, "volume_above_measured_percent": 1.8}, {"method": "PBE+D3", "program": "our DFT code", "values": {"formation energy": -0.021}, "volume_above_measured_percent": -1.7, "vCPU_hours": 0.24, "longest_run": "Our DFT code, PBE+D3 single point (40 atoms, 16 k-points, spin-polarised): 33 s on 4 vCPUs (Intel Xeon)"}, {"method": "rev-vdW-DF2", "program": "VASP 6.6.1", "values": {"formation energy": 0.007}, "volume_above_measured_percent": 0.9}, {"method": "revPBE+D3", "program": "our DFT code", "values": {"formation energy": -0.03}, "volume_above_measured_percent": -3.1, "vCPU_hours": 0.28, "longest_run": "Our DFT code, revPBE+D3 single point (40 atoms, 16 k-points, spin-polarised): 19 s on 4 vCPUs (AMD EPYC)"}, {"method": "rVV10", "program": "VASP 6.6.1", "values": {"formation energy": 0.025}, "volume_above_measured_percent": 2.9}, {"method": "vdW-DF-cx", "program": "VASP 6.6.1", "values": {"formation energy": -0.01}, "volume_above_measured_percent": 0.4}, {"method": "vdW-DF2", "program": "VASP 6.6.1", "values": {"formation energy": 0.071}, "volume_above_measured_percent": 6.7}, {"method": "vdW-DF3-opt2", "program": "VASP 6.6.1", "values": {"formation energy": 0.006}, "volume_above_measured_percent": 0.6}], "meta-GGAs": [{"method": "LAK", "program": "VASP 6.6.1", "values": {"formation energy": 0.062}, "volume_above_measured_percent": 0.4}, {"method": "MS2", "program": "VASP 6.6.1", "values": {"formation energy": 0.031}, "volume_above_measured_percent": -0.9}, {"method": "OFR2", "program": "VASP 6.6.1", "notes": ["In our tests this functional took one or more elements, which it isn't run on, to energies that seem too low by over 0.1 eV per atom. A compound could do the same."], "values": {"formation energy": 0.001}, "volume_above_measured_percent": -0.7}, {"method": "revTPSS", "program": "VASP 6.6.1", "notes": ["In our tests this functional took one or more elements, which it isn't run on, to energies that seem too low by over 0.1 eV per atom. A compound could do the same."], "values": {"formation energy": -0.027}, "volume_above_measured_percent": -0.4}, {"method": "r²SCAN", "program": "our DFT code", "values": {"formation energy": 0.001, "cohesive energy": 4.13}, "volume_above_measured_percent": 0.0, "vCPU_hours": 0.32, "longest_run": "Our DFT code, r²SCAN single point (40 atoms, 16 k-points, spin-polarised): 22 s on 4 vCPUs (AMD EPYC)"}, {"method": "r²SCAN", "program": "VASP 6.6.1", "values": {"formation energy": 0.001, "cohesive energy": 4.13}, "volume_above_measured_percent": -0.2}, {"method": "r²SCAN+D3", "program": "our DFT code", "values": {"formation energy": -0.007}, "volume_above_measured_percent": -1.4, "vCPU_hours": 0.3, "longest_run": "Our DFT code, r²SCAN+D3 single point (40 atoms, 16 k-points, spin-polarised): 23 s on 4 vCPUs (AMD EPYC)"}, {"method": "r²SCAN+D4", "program": "our DFT code", "values": {"formation energy": -0.012}, "volume_above_measured_percent": -0.5, "vCPU_hours": 0.27, "longest_run": "Our DFT code, r²SCAN+D4 single point (40 atoms, 16 k-points, spin-polarised): 41 s on 4 vCPUs (Intel Xeon)"}, {"method": "r²SCAN+rVV10", "program": "our DFT code", "values": {"formation energy": -0.001, "cohesive energy": 4.27}, "volume_above_measured_percent": -0.5, "vCPU_hours": 0.29, "longest_run": "Our DFT code, r²SCAN+rVV10 single point with band energies (40 atoms, 4×4×4 k-mesh, bands at 32 k-points): 22 s on 16 vCPUs (Intel Xeon)"}, {"method": "SCAN", "program": "VASP 6.6.1", "values": {"formation energy": 0.009}, "volume_above_measured_percent": -1.0}], "hybrid functionals": [{"method": "B3LYP", "program": "our DFT code", "values": {"formation energy": 0.069}, "volume_above_measured_percent": 3.6, "vCPU_hours": 2.6, "longest_run": "Our DFT code, B3LYP relaxation (40 atoms, 16 k-points, 5 steps): 8.4 min on 16 vCPUs (AMD EPYC)"}, {"method": "HSE06", "program": "our DFT code", "values": {"formation energy": 0.025}, "volume_above_measured_percent": -0.3, "vCPU_hours": 1.1, "longest_run": "Our DFT code, HSE06 relaxation (40 atoms, 16 k-points, 4 steps): 3.0 min on 16 vCPUs (AMD EPYC)"}, {"method": "HSE06+D3", "program": "our DFT code", "values": {"formation energy": 0.005}, "volume_above_measured_percent": -3.8, "vCPU_hours": 1.2, "longest_run": "Our DFT code, HSE06+D3 relaxation (40 atoms, 16 k-points, 5 steps): 3.5 min on 16 vCPUs (AMD EPYC)"}, {"method": "HSEsol", "program": "our DFT code", "values": {"formation energy": 0.012}, "volume_above_measured_percent": -1.6, "vCPU_hours": 1.5, "longest_run": "Our DFT code, HSEsol relaxation (40 atoms, 16 k-points, 4 steps): 4.5 min on 16 vCPUs (Intel Xeon)"}, {"method": "PBE0", "program": "our DFT code", "values": {"formation energy": 0.037}, "volume_above_measured_percent": -0.8, "vCPU_hours": 2.2, "longest_run": "Our DFT code, PBE0 relaxation (40 atoms, 16 k-points, 4 steps): 7.0 min on 16 vCPUs (AMD EPYC)"}, {"method": "r²SCAN0", "program": "our DFT code", "values": {"formation energy": 0.036}, "volume_above_measured_percent": -1.3, "vCPU_hours": 1.3, "longest_run": "Our DFT code, r²SCAN0 relaxation (40 atoms, 16 k-points, 4 steps): 3.6 min on 16 vCPUs (AMD EPYC)"}, {"method": "r²SCANh", "program": "our DFT code", "values": {"formation energy": 0.015}, "volume_above_measured_percent": -0.7, "vCPU_hours": 1.1, "longest_run": "Our DFT code, r²SCANh relaxation (40 atoms, 16 k-points, 4 steps): 3.1 min on 16 vCPUs (AMD EPYC)"}]}}